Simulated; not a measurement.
{"formula": "NiS2", "space_group": "Pa-3", "property": "the elastic constants, and the bulk, shear and Young's moduli, in a hybrid", "method": {"name": "small strains in a hybrid, starting from the crystal as relaxed in B3LYP", "program": "dft", "run_in": "B3LYP", "as_run": ["The DFT code strained the relaxed crystal in B3LYP. Its stresses aren't corrected for its coarse k-mesh, since r²SCAN may not hold this insulator's state."], "in_general": "The crystal is strained slightly along each independent direction, in the hybrid that relaxed it and its own magnetic order. Each cell's atoms are relaxed on a coarse k-mesh, and r²SCAN's change of stress on a fine one corrects for that, except in a magnetic or correlated insulator, or where a strain nearly closes r²SCAN's gap. The moduli are Hill's means at 0 K. The DFT code relaxes the crystal and each strained cell's atoms, and gives the stresses. Our own scripts combine them and fit the constants."}, "caution": "Some of these results are doubtful; see the notes after them.", "structure": {"cell": {"a": 5.853}, "sites": [["Ni", "4a", 0, 0, 0], ["S", "8c", 0.3974, 0.3974, 0.3974]], "relaxed_in": "B3LYP", "starting_structure": "a measured one from the Crystallography Open Database"}, "values": {"bulk_modulus_in_GPa": 77, "shear_modulus_in_GPa": 57, "Young's_modulus_in_GPa": 138}, "notes_on_the_results": {"notes": ["The DFT code strained the relaxed crystal in B3LYP. Its stresses aren't corrected for its coarse k-mesh, since r²SCAN may not hold this insulator's state.", "Elastic constants in GPa (atoms relaxed under strains of about 1%, averaged over magnetic domains): C₁₁ = 148, C₁₂ = 42.1, C₄₄ = 60.4.", "A polycrystal, by Hill's mean: bulk modulus 77.4 GPa, shear modulus 57.3 GPa, Young's modulus 138 GPa, Poisson's ratio 0.20."]}, "run_times": {"this_calculation": ["B3LYP relaxation in a fixed cell for the elastic constants, 5 runs (24 atoms, 3×3×3 k-mesh, spin-polarised): from 3.6 min (1 step) to 27 min (5 steps) on 16 vCPUs (AMD EPYC), summing to 1.8 h."]}}